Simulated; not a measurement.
{"formula": "K3CaPu2O6", "space_group": "C2/m", "property": "magnetic ordering temperature, exchange couplings and magnons", "method": {"name": "r²SCAN linear response, with a classical Monte Carlo", "program": "The DFT code and UppASD 6.0.2", "known_error": "Our tests had too few crystals with such spins to give its error, but a weak ferromagnet's temperature can be over ten times too high."}, "notes": ["These values belong to the calculated collinear order, which may well not be the real one, and another order would have others.", "The spins are turned slightly, with all the electrons free to relax, and the energy is mapped on E = −Σ J e·e over pairs of unit vectors, so a positive J favours parallel spins.", "The response is on a k-mesh of 512 points, with 132 empty bands and a smearing of 0.1 eV.", "The response leaves out the U with which the crystal was relaxed.", "The Curie–Weiss temperature is much rougher than an ordering temperature, and can have the wrong sign where couplings compete.", "The remaining notes are on the crystal's structure and ground state.", "r²SCAN+U can choose the wrong magnetic order, or give one to a crystal that really has none."], "caution": "Some of these results are doubtful; see the notes after them.", "values": {"curie_temperature_K": null}, "structure": {"cell": {"a": 6.149, "b": 10.557, "c": 6.505, "beta": 108.04}, "sites": [["K", "2a", 0, 0, 0], ["K", "4g", 0, 0.338, 0], ["Ca", "2d", 0, 0.5, 0.5], ["Pu", "4h", 0, 0.167, 0.5], ["O", "4i", 0.2214, 0, 0.6907], ["O", "8j", 0.2372, 0.3266, 0.6891]], "relaxed_in": "r²SCAN+U (U = 1 eV on Pu)", "starting_structure": "a calculated one from the Alexandria database"}, "ground_state": {"method": "r²SCAN+U", "program": "dft", "energy_above_hull_meV_per_atom": 0, "magnetic_order": "ferromagnetic", "kind_of_order_is_decided_in_this_method": false}, "notes_on_the_results": {"notes": ["Because of the f moments of Pu, none of the figures below is given as a value.", "An oxide or a halide without a gap is often a false metal, whose couplings can be far from the real crystal's.", "In this calculation it is a metal. Its spins are Pu 4.50 μB, with what they induce around them. Spin–orbit coupling is left out, and the functional describes the f moments of Pu badly, so what follows may be far from the truth.", "The chief couplings in meV, each with the first atom's number of such neighbours: Pu–Pu +14.8 (2 at 3.53 Å), +6.6 (1 at 3.53 Å), +0.10 (4 at 6.11 Å), +0.01 (4 at 6.51 Å), +0.28 (2 at 7.09 Å).", "All of one atom's couplings add up to: Pu +37.5 meV. The model fades them out between 7 and 14 Å, and each sum is of the faded ones, though the chief couplings are given whole.", "In the model this order is stable against every small turn, so no spiral, canting or other order lies lower.", "In a classical Monte Carlo (UppASD) it orders at 38 K, against 145 K in mean field. In one direction its order has next to no stiffness, since its layers or chains are hardly coupled or since couplings cancel, and a lone layer or chain of such spins never quite orders. So the Monte Carlo's figure is only an estimate: the temperature at which the order spreads across the finite sample that was simulated, or across one of its layers. Whether and where the real crystal orders would depend on its anisotropy and on quantum fluctuations, which are left out. The Curie–Weiss temperature is +145 K.", "Magnons, by UppASD's linear spin-wave theory without anisotropy: their band is 33 meV wide, and the stiffness D of ħω = Dq² is 16 meV Å², the geometric mean of three principal values that run from 1.5 to 69. That is an exchange stiffness A of 0.28 pJ/m. The higher magnons would be broadened by the electrons' spin flips.", "The remaining notes are on the crystal's structure and ground state.", "The ground state's moments on plutonium are the spins alone, without the orbital moments that spin–orbit coupling brings. The real moments on plutonium, and their order, may be quite different, or they may vanish.", "The magnetic order is undecided, since the lowest states are too close to rank with confidence.", "The ground state's Fermi level lies about 0.2 eV above a gap of about 0.9 eV, with 1 electron between them for every 12 atoms, and about 0.4 eV below a gap of about 0.3 eV, with 1 hole between them for every 12 atoms.", "The crystal comes out as a metal with its U, which suits insulators: a U favours moments, and an order of charges or orbitals that would open a gap can be missed.", "Spin–orbit coupling takes the ground state's density of states at the Fermi level from 0.31 to 0.39 per eV per atom."]}, "run_times": {"this_property": ["r²SCAN single point (12 atoms, 84 k-points, spin-polarised, light settings): 25 s on 4 vCPUs (Intel Xeon).", "r²SCAN single point with exchange couplings (12 atoms, 8×8×8 k-mesh, spin-polarised): 40 min on 16 vCPUs (Intel Xeon).", "UppASD, classical Heisenberg Monte Carlo temperature scan with the model's ground state and spin waves (2 spins and 116 couplings per cell, supercells of some thousands of spins): 60 s on 16 vCPUs (Intel Xeon).", "Together these used 11 vCPU-hours."]}}